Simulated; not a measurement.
{"formula": "CaIn2O4", "space_group": "Fd-3m", "property": "Seebeck coefficient against doping and temperature", "of": {"carriers": "holes"}, "method": {"name": "Boltzmann equation at a constant relaxation time, on HSE06's bands with spin–orbit coupling, as our own script fitted them to its levels and r²SCAN's", "program": "The DFT code and BoltzTraP2 26.3.1"}, "notes": ["BoltzTraP2 interpolated the bands from 46 k-points that symmetry leaves distinct, and misses further points near the edges by about 3 meV.", "Each mass is that of one parabolic band with as many holes and the same conductivity or Seebeck coefficient.", "While one sign of carrier conducts, the coefficient depends on how the relaxation time changes with energy, and not on its length. The second set of values has scattering in proportion to the density of states, which in doped crystals missed measurements by more, nearly always falling short, and sometimes had the wrong sign.", "Doping only moves the Fermi level in the static crystal's bands, which is crude at 10²¹ per cm³. Phonon drag and polarons are left out, and whether the crystal can be so doped or so heated isn't calculated.", "The remaining notes are on the crystal's structure and ground state.", "The gap in r²SCAN is typically 20 to 30% too narrow, by our tests."], "caution": "Some of these results are doubtful; see the notes after them.", "structure": {"origin_choice": 2, "cell": {"a": 9.28}, "sites": [["Ca", "8a", 0.125, 0.125, 0.125], ["In", "16d", 0.5, 0.5, 0.5], ["O", "32e", 0.264, 0.264, 0.264]], "relaxed_in": "r²SCAN", "starting_structure": "a calculated one from the Materials Project"}, "values": {"net_doping_per_cm3": [1e+18, 1e+19, 1e+20, 1e+21], "seebeck_coefficient_microvolt_per_K": {"300 K": [802, 604, 408, 221], "600 K": [864, 666, 468, 269], "900 K": [888, 690, 491, 292]}, "seebeck_coefficient_with_scattering_by_density_of_states_microvolt_per_K": {"300 K": [684, 486, 293, 141], "600 K": [818, 620, 423, 234], "900 K": [865, 667, 469, 273]}, "conductivity_over_relaxation_time_1e18_per_ohm_m_s": {"300 K": [0.0085, 0.085, 0.85, 8.0], "600 K": [0.0067, 0.067, 0.66, 6.5], "900 K": [0.0054, 0.054, 0.54, 5.3]}, "fermi_level_below_the_valence_band_top_eV": {"300 K": [-0.16, -0.1, -0.04, 0.02], "600 K": [-0.4, -0.28, -0.16, -0.04], "900 K": [-0.65, -0.47, -0.29, -0.11]}, "conductivity_mass_in_electron_masses": {"300 K": [3.3, 3.3, 3.3, 3.5], "600 K": [4.2, 4.2, 4.2, 4.4], "900 K": [5.2, 5.2, 5.2, 5.3]}, "seebeck_mass_in_electron_masses": {"300 K": [11, 11, 11, 11], "600 K": [8.8, 8.8, 8.8, 8.6], "900 K": [7.1, 7.1, 7.1, 6.9]}, "highest_power_factor_over_relaxation_time_1e10_W_per_m_K2_s": {"300 K": 39, "600 K": 47, "900 K": 45}, "doping_at_that_power_factor_per_cm3": {"300 K": 1e+21, "600 K": 1e+21, "900 K": 1e+21}, "seebeck_coefficient_at_that_power_factor_microvolt_per_K": {"300 K": 221, "600 K": 269, "900 K": 292}, "gap_of_these_bands_eV": 3.56}, "ground_state": {"method": "r²SCAN", "program": "dft", "energy_above_hull_meV_per_atom": 16, "magnetic_order": "none"}, "notes_on_the_results": {"notes": ["The bands are r²SCAN's, corrected by a fit to HSE06's own levels at 36 k-points. Near the edges the fit misses a point that is left out of it by about 3 meV, on average.", "The bands have a gap of 3.56 eV, against a gap of 2.64 eV in r²SCAN with spin–orbit coupling.", "Within 0.3 eV of their top, the valence bands have maxima at Γ (one valley, shared by 3 bands) and at Γ (one valley, shared by 2 bands, 0.20 eV lower).", "The highest power factor is sought among the dopings of 10¹⁷ to 10²¹ per cm³ that give the coefficient the carriers' own sign, and leave the Fermi level within 0.5 eV of the gap. At 300, 600 and 900 K it is still rising at one of those limits.", "The remaining notes are on the crystal's structure and ground state.", "The crystal lies 16 meV per atom above another structure of this formula, one built by analogy with a form of SrIn₂O₄, in space group Pnma."], "on_the_method": {"known_error": "In our only tests with gaps over 1 eV in r²SCAN, on three oxides and TiCoSb, whose gaps reach 2.2 eV, it fell short of all 14 measured coefficients, typically by a third."}}, "run_times": {"this_property": ["r²SCAN+SOC single point with band energies, 3 runs (14 atoms, 4×4×4 k-mesh): from 12 s (bands at 16 k-points) to 21 s (bands at 45 k-points) on 16 vCPUs (AMD EPYC), summing to 46 s.", "r²SCAN+SOC single point with band energies, 2 runs (14 atoms, 4×4×4 k-mesh, bands at 3 k-points): 12 to 20 s each on 4 vCPUs (AMD EPYC).", "Gaussian-process model of a hybrid's correction to the bands, 3 runs: 1 to 2 s each on 4 vCPUs (Intel Xeon), summing to 4 s.", "HSE06+SOC single point with band energies, 2 runs (14 atoms, 16 k-points, light settings): 94 s (bands at 15 k-points) and 2.3 min (bands at 18 k-points) on 16 vCPUs (AMD EPYC).", "BoltzTraP2, band interpolation and Boltzmann transport (14 atoms, 12 bands, 46 irreducible k-points): 6 s on 4 vCPUs (Intel Xeon).", "BoltzTraP2, band interpolation and search for valleys (14 atoms, 12 bands, 46 irreducible k-points): 2 s on 4 vCPUs (Intel Xeon).", "Together these used 78 vCPU-minutes."]}}